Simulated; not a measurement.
{"formula": "CaTiSiO5", "space_group": "C2/c", "property": "relaxed structure and ground state", "method": {"name": "rev-vdW-DF2", "program": "VASP 6.6.1", "in_general": "The crystal is relaxed with density functional theory in VASP, a plane-wave PAW code, using rev-vdW-DF2, a nonlocal van der Waals functional, with spin. DFT starts from a learned potential's guess (PET-MAD or PET-OMat) where that lies near the starting structure, and from the starting structure too where the guess goes far. A few collinear magnetic orders are tried wherever a moment survives, and the relaxation keeps the starting symmetry unless such an order lowers it. All this is at 0 K, for perfectly ordered crystals, without zero-point energy, spin–orbit coupling or a Hubbard U. VASP gives the energies, forces and stresses, and our own optimiser moves the atoms and the cell, with the stress corrected for the finite cutoff."}, "values": {"volume_Å3_per_atom": 11.58, "density_g_per_cm3": 3.51, "formation_energy_eV_per_atom": -3.22, "band_gap_eV": 3.02, "least_direct_gap_eV": 3.12, "magnetic_order": "none"}, "structure": {"cell": {"a": 6.578, "b": 8.728, "c": 7.049, "beta": 113.75}, "sites": [["Ca", "4e", 0, 0.3297, 0.25], ["Ti", "4a", 0, 0, 0], ["Si", "4e", 0, 0.681, 0.25], ["O", "4e", 0, 0.0707, 0.25], ["O", "8f", 0.1031, 0.2124, 0.6168], ["O", "8f", 0.185, 0.4358, 0.9126]], "relaxed_in": "rev-vdW-DF2", "starting_structure": "a calculated one from the Materials Project", "before_relaxation": {"space_group": "C2/c", "cell": {"a": 6.637, "b": 8.791, "c": 7.118, "beta": 113.81}, "sites": [["Ca", "4e", 0, 0.3293, 0.25], ["Ti", "4a", 0, 0, 0], ["Si", "4e", 0, 0.6809, 0.25], ["O", "4e", 0, 0.0692, 0.25], ["O", "8f", 0.1004, 0.2129, 0.6161], ["O", "8f", 0.1856, 0.4358, 0.9088]]}}, "measured": ["Measured at 298 K, in space group P2_1/c: a = 6.562 Å, b = 8.714 Å, c = 7.068 Å and β = 113.82° (Taylor and Brown, American Mineralogist 61, 435, 1976; COD 9000509). The relaxed volume is 0.2% larger. The relaxed crystal is more symmetric than the measured one: its cell's shape differs by strains of up to 0.3%, and its atoms are displaced by up to 0.10 Å. The measured crystal has twice as many atoms in its primitive cell."], "notes_on_the_results": {"notes": ["Relaxed CaTiSiO₅: space group C2/c, 16 atoms in the primitive cell, 11.58 Å³ per atom, 3.51 g/cm³", "Neighbours: Ca has 9 O (7 at 2.26 to 2.60 and 2 at 3.21 Å) and 1 Si at 3.07 Å [2 more O at 3.59 Å]. Ti has 6 O (2 at 1.87, 2 at 1.99 and 2 at 2.03 Å) [TiO₆ octahedron]. Si has 4 O at 1.65 Å [SiO₄ tetrahedron, angles 103 to 113°]. O1 has 2 Ti at 1.87 Å (141° apart) and 1 Ca at 2.26 Å. O2 has 1 Si at 1.65 Å, 1 Ti at 2.03 Å (Si–O–Ti 127°) and 2 Ca at 2.42 and 2.60 Å. O3 has 1 Si at 1.65 Å, 1 Ti at 1.99 Å (Si–O–Ti 141°) and 2 Ca at 2.42 and 3.21 Å. The shortest Ti–Si distance is 3.30 Å, Ca–Ti 3.37 Å, Ti–Ti 3.52 Å, Si–Si 3.92 Å and Ca–Ca 3.98 Å.", "Formation energy: −3.220 eV per atom, from fcc Ca (space group Fm-3m), ω-Ti (space group P6/mmm; rev-vdW-DF2 puts this form 11 meV per atom lower than hcp Ti), Si (space group Fd-3m) and O₂ molecules.", "Magnetism: no moments survive from a start with parallel spins.", "Band gap (rev-vdW-DF2): 3.02 eV, indirect, from a point near k = (0.37, 0.04, −0.24) to Γ. The least direct gap is 3.12 eV, at a point near k = (0, 0.22, 0). Here k is in the reciprocal axes of the conventional cell."]}, "run_times": {"this_calculation": ["The learned potential PET-MAD, first guess at the structure, which DFT may not use (16 atoms): 13 s on 4 vCPUs (AMD EPYC).", "VASP, rev-vdW-DF2 single point, 2 runs (16 atoms): 36 s (30 k-points, spin-polarised, light settings) and 72 s (120 k-points) on 32 vCPUs (AMD EPYC).", "The learned potential PET-OMat, finite-difference Hessian to precondition DFT's relaxation (16 atoms): 11 s on 4 vCPUs (AMD EPYC).", "VASP, rev-vdW-DF2 relaxation (16 atoms, 30 k-points, 3 steps): 84 s on 32 vCPUs (Intel Xeon).", "VASP, rev-vdW-DF2 single point with band energies (16 atoms, 48 k-points, bands at 178 k-points): 2.9 min on 32 vCPUs (Intel Xeon).", "Together these used 3.3 vCPU-hours."]}}